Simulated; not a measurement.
{"formula": "YCrO4", "space_group": "I4_1/amd", "property": "the elastic constants, and the bulk, shear and Young's moduli", "method": {"name": "small strains, starting from the crystal as relaxed in r²SCAN+D3", "program": "our DFT code", "run_in": "r²SCAN+D3", "as_run": ["Our DFT code strained the relaxed crystal, in r²SCAN+D3."], "in_general": "The cell is strained slightly along each independent direction, its atoms are relaxed, and the elastic constants are read from the stresses, in the ground state's own method and magnetic order. The moduli are Hill's means for a dense polycrystal at 0 K. They say how a perfect crystal gives at first, and nothing of when it yields or breaks. Our DFT code, VASP or ABINIT gives the forces and stresses, and our own scripts fit the constants to them. Outside our DFT code they also relax the atoms, and they correct VASP's stress for its cutoff.", "caveats": ["The ground state's runs didn't search the filling of the open d or f shell, so a state of lower energy, perhaps with a gap, may have been missed."]}, "notes": ["Our DFT code strained the relaxed crystal, in r²SCAN+D3."], "caution": "Some of these results are doubtful; see the notes after them.", "values": {"bulk_modulus_in_GPa": null, "shear_modulus_in_GPa": null, "Young's_modulus_in_GPa": null}, "structure": {"origin_choice": 2, "cell": {"a": 7.095, "c": 6.232}, "sites": [["Y", "4a", 0, 0.75, 0.125], ["Cr", "4b", 0, 0.25, 0.375], ["O", "16h", 0, 0.0661, 0.2025]], "relaxed_in": "r²SCAN+D3", "starting_structure": "a measured one from the Crystallography Open Database"}, "notes_on_the_results": {"notes": ["Stiffness: no reliable result. The energy jumps in a strained cell, as it does where the electrons end in another state, so the stresses give no reliable elastic constants.", "A linear fit to the stresses all the same gives, in GPa, C₁₁ = 225, C₁₂ = 68.1, C₁₃ = −80.1, C₃₃ = −236, C₄₄ = 49.3, C₆₆ = 24.4 (atoms relaxed under strains of about 2%, x along a and y in the plane of a and b). By those the crystal would be mechanically unstable. These numbers may be far off, and don't count as results."], "on_the_method": {"caveats": ["D3's coefficients change steeply with this crystal's size, which may have given it a false cell, energy, modulus or magnetic order."]}}, "run_times": {"this_calculation": ["Our DFT code, r²SCAN+D3 relaxation in a fixed cell for the elastic constants, 5 runs (12 atoms, 12×12×12 k-mesh, spin-polarised): from 65 s (2 steps) to 8.4 min (7 steps) on 16 vCPUs, summing to 26 min."]}}